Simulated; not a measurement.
{"formula": "PdCrO2", "space_group": "R-3m", "property": "the elastic constants, and the bulk, shear and Young's moduli", "method": {"name": "small strains, starting from the crystal as relaxed in BEEF-vdW", "program": "VASP 6.6.1", "run_in": "BEEF-vdW", "as_run": ["VASP strained the relaxed crystal, in BEEF-vdW."], "by_quantity": ["bulk modulus: BEEF-vdW, Hill's mean"], "in_general": "The cell is strained slightly along each independent direction, its atoms are relaxed, and the elastic constants are read from the stresses, in the ground state's own method and magnetic order. The moduli are Hill's means for a dense polycrystal at 0 K. They say how a perfect crystal gives at first, and nothing of when it yields or breaks. Our DFT code, VASP or ABINIT gives the forces and stresses, and our own scripts fit the constants to them. Outside our DFT code they also relax the atoms, and they correct VASP's stress for its cutoff.", "caveats": ["The ground state's runs didn't search the filling of the open d or f shell, so a state of lower energy, perhaps with a gap, may have been missed."]}, "notes": ["VASP strained the relaxed crystal, in BEEF-vdW."], "structure": {"cell": {"a": 2.967, "c": 18.399}, "sites": [["Pd", "3a", 0, 0, 0], ["Cr", "3b", 0, 0, 0.5], ["O", "6c", 0, 0, 0.1114]], "relaxed_in": "BEEF-vdW", "starting_structure": "a calculated one from the Materials Project"}, "values": {"bulk_modulus_in_GPa": 157, "shear_modulus_in_GPa": 64, "Young's_modulus_in_GPa": 169}, "notes_on_the_results": {"notes": ["Elastic constants in GPa (atoms relaxed under strains of about 2%, x along a and y in the plane of a and b, averaged over magnetic domains): C₁₁ = 221, C₁₂ = 85.1, C₁₃ = 112, C₃₃ = 432, C₄₄ = 44.2, C₁₄ = −4.6.", "A polycrystal, by Hill's mean: bulk modulus 157 GPa, shear modulus 64.1 GPa, Young's modulus 169 GPa, Poisson's ratio 0.32."]}, "run_times": {"this_calculation": ["The learned potential PET-OMat, finite-difference Hessian to precondition DFT's relaxation, 9 runs (16 atoms): 12 to 16 s each on 4 vCPUs (AMD EPYC), summing to 2.2 min.", "VASP, BEEF-vdW relaxation in a fixed cell for the elastic constants, 9 runs (16 atoms, 990 k-points, spin-polarised): from 50 min (3 steps) to 3.8 h (4 steps) on 32 vCPUs (AMD EPYC), summing to 17 h.", "Together these used 544 vCPU-hours."]}}